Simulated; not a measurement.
{"formula": "TlNbF6", "space_group": "Fm-3m", "property": "phonon spectrum", "method": {"name": "harmonic phonons by finite displacements in r²SCAN", "program": "Our DFT code for the forces and phonopy 4.13 for the interpolation, with our own scripts for the force constants and sums", "known_error": "In our tests of r²SCAN, 11 of 136 crystals with a measured structure had an imaginary mode, and in 7 crystals whose lowest mode was at 20i to 73i cm⁻¹, VASP's lay within 9 cm⁻¹ of it."}, "notes": ["The LO–TO splitting is from Born charges and ε∞ found by perturbation theory in our DFT code with r²SCAN.", "The optical frequencies at Γ are without the shift of the longitudinal modes.", "The zone's boundary is listed only where a wave doubles the cell.", "A negative frequency is an imaginary one.", "The vibrations are calculated without spin–orbit coupling, which can shift them with such heavy atoms.", "The remaining notes are on the crystal's structure and ground state.", "The gap of a halide in r²SCAN is typically 25 to 35% too narrow, by our tests."], "caution": "Some of these results are doubtful; see the notes after them.", "values": {"has_imaginary_modes": null, "highest_frequency_cm-1": 675, "optical_frequencies_at_gamma_cm-1": [-8, -8, -8, 57, 57, 57, 108, 108, 108, 221, 221, 221, 256, 256, 256, 551, 551, 582, 582, 582, 673], "highest_longitudinal_frequency_at_gamma_cm-1": 674, "frequencies_at_zone_boundary_cm-1": {"X": [-7, 2, 2, 5, 22, 22, 48, 52, 52, 109, 109, 110, 226, 226, 238, 252, 252, 258, 550, 583, 587, 587, 597, 671], "L": [-7, -7, 6, 45, 45, 47, 47, 58, 60, 107, 111, 111, 224, 224, 235, 254, 254, 256, 543, 543, 594, 594, 670, 674]}, "dispersion_cm-1": {"(ζ, 0, 0)": {"ζ = 0": [-8, -8, -8, 0, 0, 0, 57, 57, 83, 108, 108, 108, 221, 221, 227, 256, 256, 256, 551, 551, 582, 582, 673, 674], "ζ = 1/6*": [-8, -8, -8, 3, 3, 19, 57, 57, 81, 108, 108, 108, 221, 221, 228, 256, 256, 256, 551, 551, 582, 582, 672, 674], "ζ = 1/4*": [-8, -7, -7, 4, 4, 27, 57, 57, 78, 108, 108, 108, 222, 222, 229, 256, 256, 257, 551, 551, 583, 583, 671, 673], "ζ = 1/2": [-8, -3, -3, 10, 10, 45, 55, 55, 61, 109, 109, 109, 224, 224, 233, 254, 254, 257, 551, 553, 584, 584, 655, 671], "ζ = 3/4*": [-7, 5, 5, 18, 18, 34, 49, 53, 53, 109, 109, 110, 225, 225, 236, 253, 253, 258, 550, 564, 586, 586, 625, 671], "ζ = 1": [-7, 2, 2, 5, 22, 22, 48, 52, 52, 109, 109, 110, 226, 226, 238, 252, 252, 258, 550, 583, 587, 587, 597, 671]}, "(ζ, ζ, 0)": {"ζ = 0": [-8, -8, -8, 0, 0, 0, 57, 57, 83, 108, 108, 108, 221, 221, 227, 256, 256, 256, 551, 551, 582, 582, 673, 674], "ζ = 1/6*": [-9, -8, -7, 4, 17, 21, 56, 57, 80, 108, 108, 108, 221, 222, 228, 256, 256, 256, 548, 551, 583, 585, 672, 674], "ζ = 1/4*": [-8, -7, -6, 6, 25, 30, 55, 56, 77, 108, 109, 109, 222, 223, 230, 255, 256, 256, 546, 551, 584, 587, 671, 673], "ζ = 1/2": [-6, -4, 10, 12, 43, 47, 51, 53, 60, 108, 110, 111, 224, 227, 232, 254, 255, 256, 543, 552, 588, 594, 659, 671], "ζ = 3/4*": [-7, 6, 19, 19, 27, 33, 50, 51, 56, 109, 110, 110, 226, 229, 234, 253, 254, 257, 546, 560, 591, 594, 628, 671], "ζ = 1": [-7, 2, 2, 5, 22, 22, 48, 52, 52, 109, 109, 110, 226, 226, 238, 252, 252, 258, 550, 583, 587, 587, 597, 671]}, "(ζ, ζ, ζ)": {"ζ = 0": [-8, -8, -8, 0, 0, 0, 57, 57, 83, 108, 108, 108, 221, 221, 227, 256, 256, 256, 551, 551, 582, 582, 673, 674], "ζ = 1/12*": [-8, -8, -8, 9, 9, 12, 57, 57, 82, 108, 108, 108, 221, 221, 227, 256, 256, 256, 550, 550, 583, 583, 672, 675], "ζ = 1/8*": [-8, -8, -7, 13, 13, 17, 56, 56, 82, 108, 108, 108, 221, 221, 228, 256, 256, 256, 549, 549, 584, 584, 672, 675], "ζ = 1/4": [-8, -8, -5, 26, 26, 32, 55, 55, 77, 107, 110, 110, 222, 222, 231, 255, 255, 256, 546, 546, 588, 588, 671, 674], "ζ = 3/8*": [-7, -7, 3, 37, 37, 46, 51, 51, 70, 107, 111, 111, 224, 224, 234, 254, 254, 256, 544, 544, 592, 592, 670, 674], "ζ = 1/2": [-7, -7, 6, 45, 45, 47, 47, 58, 60, 107, 111, 111, 224, 224, 235, 254, 254, 256, 543, 543, 594, 594, 670, 674]}}, "density_of_states": {"bin_width_cm-1": 40, "percent_of_modes": [17, 16, 13, 0, 0, 12, 12, 0, 0, 0, 0, 0, 0, 8, 9, 1, 7], "percent_imaginary": 5.1}, "mean_frequency_cm-1": null, "zero_point_energy_meV_per_atom": null, "vibrational_entropy_J_per_K_mol_atoms": null, "isochoric_heat_capacity_J_per_K_mol_atoms": null}, "structure": {"cell": {"a": 9.423}, "sites": [["Tl", "4a", 0, 0, 0], ["Nb", "4b", 0.5, 0.5, 0.5], ["F", "24e", 0.2978, 0, 0]], "relaxed_in": "r²SCAN", "starting_structure": "a calculated one from the Open Quantum Materials Database"}, "ground_state": {"method": "r²SCAN", "program": "our DFT code", "energy_above_hull_meV_per_atom": 32, "magnetic_order": "none"}, "notes_on_the_results": {"notes": ["The force constants are from frozen waves at 8 distinct wavevectors, on a superlattice that is at least 26 Å across. One more wave was calculated, where the interpolation was imaginary. 15 further waves were calculated apart, and the interpolation doesn't use them.", "It isn't settled whether any mode is imaginary. The lowest calculated mode is 8i cm⁻¹ at Γ. That mode's stiffness is within the calculation's noise of zero. It has 100% of its kinetic energy on F. F moves furthest.", "The sums over the modes don't count as values, since they need every mode to be real, which is in doubt. With every imaginary mode, which is 5.1% of all, taken as a real one of the same size, the sums over the zone give a mean frequency of 236 cm⁻¹, a zero-point energy of 43.8 meV per atom, and at 298 K an entropy of 42.7 and a heat capacity of 21.2 J/(K·mol of atoms). The lowest gap in the spectrum runs from 83 to 107 cm⁻¹.", "The dispersion's lines are in the reciprocal axes of the conventional cell, and run from Γ up to the wave that doubles the primitive cell. A point with * is interpolated, which is least sure for the lowest branches, and can make a real mode imaginary. At ζ = 0 the longitudinal modes have their shift for that direction. Here the interpolation may well make the lowest modes too soft.", "The remaining notes are on the crystal's structure and ground state.", "The crystal lies 32 meV per atom above another structure of this formula, one from our own calculations in space group R-3."]}, "run_times": {"this_property": ["Our DFT code, r²SCAN single point, 34 runs: from 3 s (8 atoms, 4×4×4 k-mesh) to 25 s (24 atoms, 16 k-points) on 4 vCPUs (AMD EPYC), summing to 6.8 min.", "Our DFT code, r²SCAN single point, 114 runs: from 9 s (24 atoms, 25 k-points) to 1.8 min (64 atoms, 12 k-points) on 16 vCPUs, summing to 68 min.", "Our DFT code, r²SCAN DFPT permittivity and Born charges with their ground state (8 atoms, 4×4×4 k-mesh, further k-points of its own for the field's response): 9 s on 4 vCPUs (AMD EPYC).", "phonopy, phonon spectrum and thermal properties from given force constants (8 atoms): 2 s on 4 vCPUs (AMD EPYC).", "phonopy, phonon density of states from given force constants (8 atoms): 3 s on 4 vCPUs (AMD EPYC).", "phonopy, phonon dispersion from given force constants (8 atoms): 2 s on 4 vCPUs (AMD EPYC).", "Together these used 19 vCPU-hours."]}}